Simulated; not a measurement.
{"material": "amorphous Al₀.₆Lu₀.₄O₁.₅ on GaSb", "family": "amorphous insulators on silicon, germanium and other cubic channels", "design": {"channel": "GaSb", "host": "Al", "guest": "Lu", "share": 0.4, "nitrogen": 0}, "what": "one periodic stack of amorphous Al₀.₆Lu₀.₄O₁.₅ and GaSb(001), with two interfaces", "formula": "Al41Ga48Lu27O114Sb40", "method": "A stack is periodic, with two abrupt interfaces on GaSb(001), and has no native oxide, interlayer, hydrogen or fixed charge. Both of the channel's faces end in Ga. The insulator has just enough extra anions to take the electrons of the faces' cut bonds. The insulator was melted and quenched between the faces by the learned potential PET-MAD, with every mass set to 25 u, under restraints that keep the channel whole, its back bonds free of anions, the anions apart and the film unpolarised. Then r²SCAN relaxed it for up to about eight steps at one k-point, with the channel's inner planes held, and lined up the two sides by the potentials at their atoms. The insulator's edges are medians over 6 cells of the glass alone, which PET-MAD quenched and r²SCAN relaxed. They are from PBE0 with 1/ε∞ of exact exchange, in one snapshot of PET-MAD's zero-point and 300 K vibrations. The channel's edges are HSE06's at r²SCAN's lattice, with the valence edge raised as spin–orbit coupling raises r²SCAN's. The code is our DFT code, but for the channel's lattice and spin–orbit shift and the glass's ε∞, which are VASP's.", "check_against_measurements": {"summary": "This method failed its check, against internal photoemission from one group on 12 channels and photoemission from seven groups on silicon. Between channels, a change in the insulator's conduction edge over the channel's valence edge was 0.68 eV off (root mean square), where 0.5 was allowed and predicting no change gives 0.70. A change of insulator was 0.69 eV off for electrons, against 0.64, and 0.87 for holes, against 0.92. Without silica, both were about twice as far off as predicting no change. Against internal photoemission, the conduction edges of insulators other than silica lay 0.5 eV too low on silicon, on average, and 0.5 eV too high on germanium. Barriers for holes were 0.7 eV too high on average, and Al₂O₃'s and HfO₂'s on silicon 0.9 to 2.3 eV too high. Nine of the alloy channels weren't compared, SiGe among them. The channel's gap, which the barrier for electrons subtracts, is unchecked, as are the density, the permittivity and the bonds.", "properties": {}}, "caveats": ["The potential feels no long-range field, and it sets where the ions near the interface end up, and so the interface's dipole. Melting eight pairs again in r²SCAN moved their mean barriers by up to 0.7 eV, and the standard errors leave that out.", "A stack has a gap if r²SCAN gives it over 0.3 eV at its one k-point. The others are averaged in, and the mean is unsound if they are the majority.", "By our own rule, a cell is partly crystallised if its cations' strongest Bragg peak is over half a perfect crystal's. Glassy ones have 0.15 to 0.4 of it, and some lie between.", "The hybrid's gaps of these glasses can miss those of real films by about 2 eV either way. Silica's is 9.9 eV against a measured 8.9 (Afanas'ev and Stesmans, 2000)."], "against_photoemission": "This very pair wasn't compared. In the check's Al₂O₃ on GaSb, the insulator's conduction edge over the channel's valence edge is within 0.1 eV of one group's measured value, and the barrier for holes is 1.14 eV above what follows from that group's gap of the insulator. This design may miss by another amount.", "this_stack": {"electron_barrier_ev": 2.685, "hole_barrier_ev": 3.275, "r2scan_gap_at_one_k_point_ev": 1.092}, "mean_of_all_stacks": {"electron_barrier_ev": 2.357, "hole_barrier_ev": 3.603, "percent_with_a_gap": 100.0}, "partly_crystallised": false, "strongest_bragg_peak_of_the_cations": 0.145, "mean_atom_of_the_channel_faces": {"bonds_to_insulator_anions": 1.938, "bonds_to_insulator_cations": 0.125, "bonds_along_the_face": 0.0, "share_with_under_four_bonds": 0.062}, "largest_force_left_ev_angstrom": 0.12, "quench_ps": 13.8, "structure_from_learned_potential": {"lattice_angstrom": [[12.272, 0.0, 0.0], [0.0, 12.272, 0.0], [0.0, 0.0, 32.517]], "sites_fractional": [["Ga", 0.0089, 0.0118, 0.4652], ["Ga", 0.1922, 0.2109, 0.4758], ["Ga", 0.0339, 0.544, 0.4708], ["Ga", 0.236, 0.7594, 0.468], ["Ga", 0.5312, 0.0378, 0.4729], ["Ga", 0.7258, 0.2473, 0.4793], ["Ga", 0.5129, 0.5132, 0.4766], ["Ga", 0.7104, 0.7275, 0.4773], ["Sb", 0.1227, 0.377, 0.4284], ["Sb", 0.3688, 0.1301, 0.4274], ["Sb", 0.1191, 0.8784, 0.4189], ["Sb", 0.3724, 0.625, 0.4284], ["Sb", 0.6275, 0.3827, 0.427], ["Sb", 0.8637, 0.1345, 0.4256], ["Sb", 0.6251, 0.8804, 0.4281], ["Sb", 0.8666, 0.6291, 0.4285], ["Ga", 0.9955, 0.2528, 0.3788], ["Ga", 0.2526, 0.0013, 0.3765], ["Ga", 0.9922, 0.7479, 0.377], ["Ga", 0.2529, 0.4991, 0.3791], ["Ga", 0.4985, 0.2526, 0.3791], ["Ga", 0.7521, 0.0013, 0.3781], ["Ga", 0.4972, 0.7504, 0.3799], ["Ga", 0.7537, 0.501, 0.3778], ["Sb", 0.125, 0.125, 0.3302], ["Sb", 0.375, 0.375, 0.3302], ["Sb", 0.125, 0.625, 0.3302], ["Sb", 0.375, 0.875, 0.3302], ["Sb", 0.625, 0.125, 0.3302], ["Sb", 0.875, 0.375, 0.3302], ["Sb", 0.625, 0.625, 0.3302], ["Sb", 0.875, 0.875, 0.3302], ["Ga", 0.0, 0.0, 0.2831], ["Ga", 0.25, 0.25, 0.2831], ["Ga", 0.0, 0.5, 0.2831], ["Ga", 0.25, 0.75, 0.2831], ["Ga", 0.5, 0.0, 0.2831], ["Ga", 0.75, 0.25, 0.2831], ["Ga", 0.5, 0.5, 0.2831], ["Ga", 0.75, 0.75, 0.2831], ["Sb", 0.125, 0.375, 0.2359], ["Sb", 0.375, 0.125, 0.2359], ["Sb", 0.125, 0.875, 0.2359], ["Sb", 0.375, 0.625, 0.2359], ["Sb", 0.625, 0.375, 0.2359], ["Sb", 0.875, 0.125, 0.2359], ["Sb", 0.625, 0.875, 0.2359], ["Sb", 0.875, 0.625, 0.2359], ["Ga", 0.0, 0.25, 0.1887], ["Ga", 0.25, 0.0, 0.1887], ["Ga", 0.0, 0.75, 0.1887], ["Ga", 0.25, 0.5, 0.1887], ["Ga", 0.5, 0.25, 0.1887], ["Ga", 0.75, 0.0, 0.1887], ["Ga", 0.5, 0.75, 0.1887], ["Ga", 0.75, 0.5, 0.1887], ["Sb", 0.125, 0.125, 0.1415], ["Sb", 0.375, 0.375, 0.1415], ["Sb", 0.125, 0.625, 0.1415], ["Sb", 0.375, 0.875, 0.1415], ["Sb", 0.625, 0.125, 0.1415], ["Sb", 0.875, 0.375, 0.1415], ["Sb", 0.625, 0.625, 0.1415], ["Sb", 0.875, 0.875, 0.1415], ["Ga", 0.0038, 0.0006, 0.094], ["Ga", 0.242, 0.2595, 0.0927], ["Ga", 0.0113, 0.4893, 0.0926], ["Ga", 0.2492, 0.7495, 0.0925], ["Ga", 0.5046, 0.9959, 0.096], ["Ga", 0.7563, 0.245, 0.0922], ["Ga", 0.5061, 0.4923, 0.0939], ["Ga", 0.7522, 0.7487, 0.0954], ["Sb", 0.1344, 0.3806, 0.036], ["Sb", 0.3798, 0.1284, 0.053], ["Sb", 0.1298, 0.8818, 0.0419], ["Sb", 0.3736, 0.6128, 0.0476], ["Sb", 0.6403, 0.3816, 0.0441], ["Sb", 0.8815, 0.1152, 0.0446], ["Sb", 0.6378, 0.881, 0.0483], ["Sb", 0.8884, 0.6272, 0.0515], ["Ga", 0.9798, 0.2618, 0.9957], ["Ga", 0.2602, 0.0228, 0.0004], ["Ga", 0.9885, 0.7599, 0.9988], ["Ga", 0.2778, 0.5077, 0.9839], ["Ga", 0.5474, 0.2051, 0.0133], ["Ga", 0.7961, 0.9491, 0.9967], ["Ga", 0.5141, 0.7387, 0.0124], ["Ga", 0.742, 0.5451, 0.001], ["Lu", 0.6388, 0.8942, 0.8559], ["O", 0.9628, 0.4897, 0.7435], ["Al", 0.5805, 0.517, 0.8784], ["Lu", 0.996, 0.2031, 0.728], ["O", 0.3507, 0.3992, 0.9506], ["Lu", 0.8242, 0.2641, 0.6542], ["Lu", 0.8847, 0.7629, 0.7763], ["O", 0.6438, 0.2275, 0.7702], ["Lu", 0.8879, 0.8849, 0.5622], ["Al", 0.2788, 0.3441, 0.9055], ["Al", 0.3913, 0.079, 0.7144], ["O", 0.0138, 0.2838, 0.6686], ["O", 0.4013, 0.28, 0.8911], ["O", 0.082, 0.1212, 0.4971], ["O", 0.8302, 0.5756, 0.6775], ["O", 0.6261, 0.1741, 0.6321], ["O", 0.6337, 0.632, 0.6694], ["Lu", 0.2912, 0.9525, 0.6394], ["Lu", 0.1706, 0.106, 0.5688], ["O", 0.8803, 0.1532, 0.7797], ["O", 0.755, 0.901, 0.6779], ["O", 0.1459, 0.0397, 0.6371], ["Al", 0.4262, 0.3428, 0.7151], ["Al", 0.9028, 0.3447, 0.8454], ["Lu", 0.8909, 0.1255, 0.9086], ["Al", 0.5377, 0.0753, 0.6559], ["Al", 0.1566, 0.9858, 0.8397], ["Lu", 0.9853, 0.495, 0.6705], ["O", 0.8432, 0.28, 0.7172], ["O", 0.5558, 0.8201, 0.7091], ["O", 0.3378, 0.9315, 0.7039], ["Al", 0.0854, 0.2931, 0.6216], ["Lu", 0.8632, 0.7569, 0.6698], ["O", 0.3981, 0.824, 0.7645], ["O", 0.1989, 0.4915, 0.7821], ["O", 0.8174, 0.5733, 0.95], ["O", 0.2628, 0.8868, 0.8166], ["O", 0.0352, 0.3989, 0.8392], ["O", 0.3188, 0.0558, 0.7626], ["O", 0.2408, 0.4502, 0.8732], ["Al", 0.2253, 0.3619, 0.7595], ["Al", 0.096, 0.4811, 0.8763], ["O", 0.5625, 0.9698, 0.6205], ["O", 0.702, 0.5693, 0.864], ["O", 0.0414, 0.7507, 0.9463], ["O", 0.0777, 0.6863, 0.7719], ["Al", 0.5818, 0.6951, 0.9389], ["O", 0.7195, 0.5146, 0.753], ["O", 0.9487, 0.2101, 0.8553], ["Lu", 0.4358, 0.2349, 0.5218], ["Al", 0.3729, 0.9138, 0.5369], ["O", 0.1519, 0.8936, 0.7421], ["O", 0.1779, 0.2467, 0.8996], ["O", 0.4483, 0.3149, 0.6612], ["Lu", 0.6257, 0.3967, 0.7903], ["O", 0.7707, 0.7324, 0.7309], ["O", 0.9766, 0.0334, 0.7043], ["O", 0.01, 0.5221, 0.5276], ["O", 0.5048, 0.6082, 0.9076], ["O", 0.2017, 0.5986, 0.574], ["Al", 0.3521, 0.1734, 0.7912], ["Al", 0.5762, 0.3117, 0.6354], ["O", 0.3032, 0.5536, 0.6441], ["O", 0.8849, 0.3653, 0.9779], ["O", 0.8772, 0.7288, 0.8873], ["O", 0.007, 0.2545, 0.5772], ["O", 0.4277, 0.7941, 0.5576], ["O", 0.0199, 0.6692, 0.6517], ["O", 0.9738, 0.81, 0.7167], ["Al", 0.7689, 0.1934, 0.7498], ["Al", 0.7041, 0.3148, 0.8931], ["O", 0.7861, 0.5469, 0.5682], ["Al", 0.2781, 0.5497, 0.6966], ["Lu", 0.9104, 0.1301, 0.5394], ["O", 0.6835, 0.7708, 0.9166], ["O", 0.8326, 0.3866, 0.8915], ["Lu", 0.7115, 0.5114, 0.6293], ["O", 0.3889, 0.2169, 0.7362], ["Lu", 0.4018, 0.11, 0.8808], ["O", 0.3331, 0.6676, 0.8314], ["Al", 0.4138, 0.7976, 0.707], ["O", 0.4303, 0.5861, 0.5667], ["O", 0.6827, 0.3659, 0.6636], ["O", 0.973, 0.8794, 0.6316], ["O", 0.2594, 0.1019, 0.8408], ["O", 0.2953, 0.4116, 0.7146], ["O", 0.6032, 0.1644, 0.4998], ["O", 0.1948, 0.7962, 0.6359], ["Lu", 0.6401, 0.0846, 0.9426], ["O", 0.8813, 0.0939, 0.6404], ["O", 0.2683, 0.2101, 0.5241], ["Lu", 0.374, 0.7287, 0.9039], ["Al", 0.8366, 0.0174, 0.6832], ["Lu", 0.1201, 0.2299, 0.8315], ["O", 0.4216, 0.7934, 0.6489], ["O", 0.517, 0.2178, 0.957], ["Al", 0.9249, 0.0491, 0.8134], ["Al", 0.791, 0.6678, 0.8483], ["O", 0.0701, 0.0681, 0.8069], ["O", 0.8173, 0.3813, 0.8051], ["Al", 0.7518, 0.6843, 0.5685], ["O", 0.0113, 0.026, 0.5756], ["Al", 0.4579, 0.4493, 0.5701], ["O", 0.2929, 0.9822, 0.5737], ["Al", 0.6084, 0.1498, 0.8147], ["Al", 0.2845, 0.9199, 0.7597], ["O", 0.1073, 0.4348, 0.6207], ["Al", 0.8493, 0.497, 0.7768], ["O", 0.7445, 0.206, 0.9231], ["Lu", 0.6033, 0.8004, 0.645], ["O", 0.4713, 0.7752, 0.9579], ["Al", 0.0936, 0.6362, 0.5426], ["O", 0.1163, 0.2747, 0.7628], ["Al", 0.81, 0.7175, 0.9347], ["O", 0.0344, 0.4699, 0.9239], ["Lu", 0.8988, 0.4134, 0.559], ["Lu", 0.6511, 0.94, 0.7378], ["O", 0.8535, 0.8084, 0.976], ["O", 0.3897, 0.1085, 0.6562], ["O", 0.3385, 0.3881, 0.5905], ["Lu", 0.6129, 0.0731, 0.5721], ["Al", 0.0073, 0.0196, 0.6309], ["O", 0.5334, 0.0491, 0.709], ["O", 0.6312, 0.0835, 0.0069], ["O", 0.2171, 0.7857, 0.8948], ["O", 0.5968, 0.4013, 0.9134], ["Al", 0.0853, 0.5499, 0.7583], ["Lu", 0.134, 0.7415, 0.7044], ["O", 0.796, 0.0, 0.9435], ["Al", 0.062, 0.7711, 0.617], ["Al", 0.3863, 0.7977, 0.8165], ["Al", 0.1412, 0.1256, 0.9254], ["O", 0.9134, 0.9355, 0.7782], ["O", 0.8718, 0.4097, 0.6232], ["O", 0.583, 0.6425, 0.5006], ["Lu", 0.9765, 0.8748, 0.8926], ["Al", 0.7178, 0.6089, 0.7126], ["O", 0.1329, 0.6585, 0.4902], ["O", 0.8738, 0.9984, 0.862], ["O", 0.2962, 0.8702, 0.4957], ["O", 0.0313, 0.7506, 0.5649], ["Al", 0.5171, 0.6864, 0.548], ["O", 0.7458, 0.7862, 0.8219], ["O", 0.4664, 0.1489, 0.8216], ["O", 0.5507, 0.0251, 0.8922], ["O", 0.1352, 0.5588, 0.7062], ["O", 0.3125, 0.6846, 0.7118], ["O", 0.296, 0.3065, 0.8028], ["O", 0.2507, 0.6145, 0.9451], ["O", 0.7486, 0.082, 0.7166], ["O", 0.775, 0.034, 0.5619], ["O", 0.8162, 0.2833, 0.5232], ["Lu", 0.1595, 0.7315, 0.8284], ["O", 0.4816, 0.009, 0.526], ["Al", 0.1423, 0.681, 0.9199], ["O", 0.4918, 0.421, 0.7511], ["O", 0.9187, 0.9679, 0.5052], ["O", 0.0598, 0.8658, 0.8389], ["Al", 0.2335, 0.4828, 0.6048], ["O", 0.4715, 0.4074, 0.5169], ["O", 0.4762, 0.8227, 0.8564], ["Al", 0.3586, 0.2508, 0.6214], ["O", 0.0225, 0.1628, 0.9532], ["O", 0.8027, 0.7681, 0.6072], ["O", 0.4595, 0.2076, 0.5834], ["O", 0.6553, 0.2568, 0.848], ["Al", 0.8986, 0.4512, 0.9357], ["Lu", 0.3322, 0.6987, 0.6068], ["O", 0.0931, 0.0233, 0.8917], ["O", 0.6163, 0.6944, 0.5855], ["O", 0.216, 0.231, 0.6151], ["Lu", 0.3473, 0.4876, 0.8217], ["Al", 0.0154, 0.9337, 0.7401], ["O", 0.6255, 0.6414, 0.9867], ["O", 0.6432, 0.0095, 0.8041], ["O", 0.575, 0.4143, 0.5972], ["O", 0.0977, 0.6225, 0.8724], ["O", 0.512, 0.4661, 0.836], ["O", 0.8756, 0.6095, 0.8095], ["Al", 0.4777, 0.3351, 0.9322], ["O", 0.2612, 0.0742, 0.9484], ["O", 0.7803, 0.7636, 0.5249]]}, "structure_after_r2scan": {"lattice_angstrom": [[12.272, 0.0, 0.0], [0.0, 12.272, 0.0], [0.0, 0.0, 32.517]], "sites_fractional": [["Ga", 0.0085, 0.0112, 0.4639], ["Ga", 0.1942, 0.2084, 0.4746], ["Ga", 0.0323, 0.5442, 0.4694], ["Ga", 0.2336, 0.7613, 0.4663], ["Ga", 0.528, 0.0371, 0.4712], ["Ga", 0.7258, 0.2462, 0.4778], ["Ga", 0.5113, 0.5151, 0.4743], ["Ga", 0.7099, 0.7279, 0.4756], ["Sb", 0.1223, 0.3769, 0.4287], ["Sb", 0.3667, 0.1291, 0.4257], ["Sb", 0.1172, 0.8787, 0.4174], ["Sb", 0.3702, 0.6258, 0.4278], ["Sb", 0.6276, 0.3838, 0.4265], ["Sb", 0.8641, 0.1349, 0.4247], ["Sb", 0.6239, 0.8812, 0.4275], ["Sb", 0.8649, 0.6289, 0.4278], ["Ga", 0.9962, 0.254, 0.3785], ["Ga", 0.2522, 0.0003, 0.3757], ["Ga", 0.9907, 0.7471, 0.3764], ["Ga", 0.252, 0.4982, 0.3788], ["Ga", 0.4985, 0.2534, 0.379], ["Ga", 0.7518, 0.0008, 0.3777], ["Ga", 0.4966, 0.7505, 0.3796], ["Ga", 0.7539, 0.5005, 0.3772], ["Sb", 0.125, 0.125, 0.3302], ["Sb", 0.375, 0.375, 0.3302], ["Sb", 0.125, 0.625, 0.3302], ["Sb", 0.375, 0.875, 0.3302], ["Sb", 0.625, 0.125, 0.3302], ["Sb", 0.875, 0.375, 0.3302], ["Sb", 0.625, 0.625, 0.3302], ["Sb", 0.875, 0.875, 0.3302], ["Ga", 0.0, 0.0, 0.2831], ["Ga", 0.25, 0.25, 0.2831], ["Ga", 0.0, 0.5, 0.2831], ["Ga", 0.25, 0.75, 0.2831], ["Ga", 0.5, 0.0, 0.2831], ["Ga", 0.75, 0.25, 0.2831], ["Ga", 0.5, 0.5, 0.2831], ["Ga", 0.75, 0.75, 0.2831], ["Sb", 0.125, 0.375, 0.2359], ["Sb", 0.375, 0.125, 0.2359], ["Sb", 0.125, 0.875, 0.2359], ["Sb", 0.375, 0.625, 0.2359], ["Sb", 0.625, 0.375, 0.2359], ["Sb", 0.875, 0.125, 0.2359], ["Sb", 0.625, 0.875, 0.2359], ["Sb", 0.875, 0.625, 0.2359], ["Ga", 0.0, 0.25, 0.1887], ["Ga", 0.25, 0.0, 0.1887], ["Ga", 0.0, 0.75, 0.1887], ["Ga", 0.25, 0.5, 0.1887], ["Ga", 0.5, 0.25, 0.1887], ["Ga", 0.75, 0.0, 0.1887], ["Ga", 0.5, 0.75, 0.1887], ["Ga", 0.75, 0.5, 0.1887], ["Sb", 0.125, 0.125, 0.1415], ["Sb", 0.375, 0.375, 0.1415], ["Sb", 0.125, 0.625, 0.1415], ["Sb", 0.375, 0.875, 0.1415], ["Sb", 0.625, 0.125, 0.1415], ["Sb", 0.875, 0.375, 0.1415], ["Sb", 0.625, 0.625, 0.1415], ["Sb", 0.875, 0.875, 0.1415], ["Ga", 0.0024, 0.0014, 0.0942], ["Ga", 0.2419, 0.2593, 0.0928], ["Ga", 0.0121, 0.4889, 0.0924], ["Ga", 0.2489, 0.7486, 0.0929], ["Ga", 0.5071, 0.9937, 0.0953], ["Ga", 0.7558, 0.2427, 0.0919], ["Ga", 0.5052, 0.4919, 0.0941], ["Ga", 0.7539, 0.7471, 0.0952], ["Sb", 0.1317, 0.3773, 0.0358], ["Sb", 0.3778, 0.1259, 0.054], ["Sb", 0.1238, 0.8763, 0.0434], ["Sb", 0.37, 0.6095, 0.0479], ["Sb", 0.6362, 0.3779, 0.0446], ["Sb", 0.8769, 0.1105, 0.0439], ["Sb", 0.6374, 0.8751, 0.047], ["Sb", 0.8855, 0.6217, 0.0508], ["Ga", 0.9707, 0.2635, 0.9966], ["Ga", 0.2487, 0.0216, 0.0048], ["Ga", 0.9871, 0.7528, 0.9981], ["Ga", 0.277, 0.506, 0.9834], ["Ga", 0.5403, 0.2051, 0.0125], ["Ga", 0.7966, 0.9379, 0.9956], ["Ga", 0.5136, 0.7299, 0.0126], ["Ga", 0.7402, 0.5337, 0.0015], ["Lu", 0.6381, 0.8907, 0.8554], ["O", 0.9634, 0.4842, 0.7422], ["Al", 0.5766, 0.5092, 0.875], ["Lu", 0.9967, 0.2023, 0.7257], ["O", 0.3483, 0.3952, 0.951], ["Lu", 0.8218, 0.2616, 0.6521], ["Lu", 0.8828, 0.7586, 0.7752], ["O", 0.6468, 0.2232, 0.7703], ["Lu", 0.886, 0.8832, 0.5607], ["Al", 0.2721, 0.3375, 0.9073], ["Al", 0.3928, 0.0729, 0.7112], ["O", 0.0135, 0.2831, 0.6666], ["O", 0.3938, 0.2762, 0.8906], ["O", 0.0835, 0.1194, 0.496], ["O", 0.8287, 0.5743, 0.6768], ["O", 0.6242, 0.1687, 0.6291], ["O", 0.6325, 0.6291, 0.6675], ["Lu", 0.2877, 0.9533, 0.6379], ["Lu", 0.167, 0.1046, 0.5664], ["O", 0.8844, 0.1488, 0.7778], ["O", 0.7516, 0.8974, 0.6756], ["O", 0.1425, 0.0408, 0.6359], ["Al", 0.4298, 0.3429, 0.709], ["Al", 0.9009, 0.3406, 0.8445], ["Lu", 0.8907, 0.1215, 0.9076], ["Al", 0.538, 0.0688, 0.6536], ["Al", 0.1489, 0.9766, 0.8451], ["Lu", 0.9832, 0.4939, 0.669], ["O", 0.8405, 0.2739, 0.7152], ["O", 0.5514, 0.8119, 0.7081], ["O", 0.3333, 0.9318, 0.7034], ["Al", 0.0838, 0.2931, 0.6193], ["Lu", 0.8602, 0.7538, 0.6679], ["O", 0.3927, 0.8264, 0.7637], ["O", 0.1969, 0.4878, 0.7818], ["O", 0.8102, 0.5646, 0.95], ["O", 0.2556, 0.8838, 0.8159], ["O", 0.0335, 0.3951, 0.8395], ["O", 0.3186, 0.0615, 0.7617], ["O", 0.236, 0.4441, 0.8746], ["Al", 0.2251, 0.3603, 0.7584], ["Al", 0.0913, 0.477, 0.8775], ["O", 0.5641, 0.9644, 0.6178], ["O", 0.698, 0.5609, 0.8604], ["O", 0.042, 0.7511, 0.9461], ["O", 0.0753, 0.6833, 0.771], ["Al", 0.5789, 0.681, 0.9389], ["O", 0.7221, 0.5146, 0.7518], ["O", 0.9466, 0.2063, 0.8542], ["Lu", 0.4374, 0.2343, 0.5182], ["Al", 0.3696, 0.915, 0.5353], ["O", 0.149, 0.8931, 0.7408], ["O", 0.167, 0.2458, 0.9013], ["O", 0.4435, 0.3152, 0.6553], ["Lu", 0.6249, 0.3958, 0.7864], ["O", 0.7652, 0.7334, 0.73], ["O", 0.9739, 0.0306, 0.7026], ["O", 0.0084, 0.5225, 0.5262], ["O", 0.5016, 0.5987, 0.9057], ["O", 0.1996, 0.6012, 0.5721], ["Al", 0.3712, 0.1838, 0.7824], ["Al", 0.5723, 0.3063, 0.6295], ["O", 0.3009, 0.5523, 0.6422], ["O", 0.8749, 0.368, 0.9801], ["O", 0.873, 0.7161, 0.8878], ["O", 0.0046, 0.2543, 0.5753], ["O", 0.4237, 0.7947, 0.5556], ["O", 0.0194, 0.6676, 0.6504], ["O", 0.9712, 0.8062, 0.7153], ["Al", 0.7703, 0.1869, 0.7488], ["Al", 0.7026, 0.3067, 0.8933], ["O", 0.7828, 0.5444, 0.5659], ["Al", 0.2784, 0.5482, 0.6949], ["Lu", 0.9084, 0.1283, 0.5372], ["O", 0.6789, 0.7602, 0.9171], ["O", 0.8297, 0.3805, 0.8909], ["Lu", 0.7095, 0.5082, 0.6275], ["O", 0.4021, 0.2145, 0.73], ["Lu", 0.4051, 0.1064, 0.8774], ["O", 0.3291, 0.6656, 0.8307], ["Al", 0.409, 0.7975, 0.7065], ["O", 0.4288, 0.5876, 0.5641], ["O", 0.6786, 0.3595, 0.6587], ["O", 0.971, 0.8778, 0.6304], ["O", 0.2476, 0.0844, 0.8534], ["O", 0.2984, 0.4108, 0.7141], ["O", 0.6039, 0.1617, 0.4976], ["O", 0.1925, 0.7954, 0.6345], ["Lu", 0.6401, 0.0809, 0.9435], ["O", 0.8766, 0.0912, 0.6394], ["O", 0.27, 0.2075, 0.5229], ["Lu", 0.3762, 0.7274, 0.9027], ["Al", 0.8325, 0.0142, 0.6819], ["Lu", 0.119, 0.2211, 0.8322], ["O", 0.4169, 0.7958, 0.6477], ["O", 0.5148, 0.2148, 0.9558], ["Al", 0.9229, 0.0446, 0.8128], ["Al", 0.7896, 0.6597, 0.8472], ["O", 0.069, 0.0611, 0.8108], ["O", 0.816, 0.3771, 0.8039], ["Al", 0.7497, 0.682, 0.5663], ["O", 0.0075, 0.0258, 0.5746], ["Al", 0.4557, 0.4508, 0.5666], ["O", 0.2892, 0.9819, 0.5721], ["Al", 0.6116, 0.1435, 0.8138], ["Al", 0.2795, 0.9242, 0.7598], ["O", 0.1047, 0.4349, 0.6182], ["Al", 0.8502, 0.4922, 0.7756], ["O", 0.7453, 0.2033, 0.9256], ["Lu", 0.5982, 0.7976, 0.6436], ["O", 0.4708, 0.7641, 0.958], ["Al", 0.0914, 0.6376, 0.5407], ["O", 0.1188, 0.2693, 0.7624], ["Al", 0.8044, 0.7063, 0.9347], ["O", 0.0285, 0.4647, 0.9248], ["Lu", 0.8985, 0.4118, 0.5577], ["Lu", 0.6509, 0.9291, 0.7365], ["O", 0.8505, 0.7976, 0.9754], ["O", 0.3913, 0.1009, 0.6539], ["O", 0.3342, 0.3917, 0.5865], ["Lu", 0.6123, 0.0694, 0.5697], ["Al", 0.0042, 0.0185, 0.6301], ["O", 0.5342, 0.0388, 0.7064], ["O", 0.6259, 0.085, 0.0081], ["O", 0.2206, 0.7857, 0.8946], ["O", 0.593, 0.3948, 0.9106], ["Al", 0.0842, 0.547, 0.7572], ["Lu", 0.1326, 0.7393, 0.7026], ["O", 0.7974, 0.9914, 0.9428], ["Al", 0.0599, 0.7699, 0.6156], ["Al", 0.3804, 0.7972, 0.8154], ["Al", 0.1316, 0.1241, 0.9274], ["O", 0.9153, 0.9305, 0.7778], ["O", 0.8705, 0.41, 0.622], ["O", 0.5818, 0.6443, 0.4983], ["Lu", 0.9582, 0.8721, 0.8943], ["Al", 0.715, 0.6082, 0.7113], ["O", 0.1299, 0.6592, 0.4882], ["O", 0.8626, 0.9952, 0.8601], ["O", 0.2937, 0.8733, 0.4935], ["O", 0.0303, 0.7518, 0.5634], ["Al", 0.5147, 0.6885, 0.5456], ["O", 0.747, 0.7808, 0.8221], ["O", 0.4675, 0.147, 0.8188], ["O", 0.5537, 0.0199, 0.8922], ["O", 0.1355, 0.5559, 0.7054], ["O", 0.3105, 0.6834, 0.7104], ["O", 0.3045, 0.3043, 0.7992], ["O", 0.2503, 0.6132, 0.9453], ["O", 0.7472, 0.0733, 0.7175], ["O", 0.774, 0.0324, 0.5595], ["O", 0.8139, 0.2828, 0.5222], ["Lu", 0.1543, 0.7285, 0.8281], ["O", 0.4787, 0.0094, 0.5243], ["Al", 0.1443, 0.683, 0.9196], ["O", 0.5091, 0.4162, 0.7414], ["O", 0.9196, 0.9645, 0.5036], ["O", 0.0544, 0.8593, 0.8433], ["Al", 0.2299, 0.4849, 0.6022], ["O", 0.4688, 0.4082, 0.5136], ["O", 0.4728, 0.8217, 0.8548], ["Al", 0.3551, 0.2587, 0.6154], ["O", 0.0123, 0.1672, 0.9545], ["O", 0.8045, 0.7627, 0.6047], ["O", 0.4612, 0.2143, 0.5803], ["O", 0.6565, 0.2415, 0.8497], ["Al", 0.8927, 0.4449, 0.9354], ["Lu", 0.3306, 0.6994, 0.6053], ["O", 0.0696, 0.0202, 0.8974], ["O", 0.6141, 0.6974, 0.5829], ["O", 0.2144, 0.2314, 0.612], ["Lu", 0.3382, 0.4865, 0.8241], ["Al", 0.0123, 0.9302, 0.7381], ["O", 0.621, 0.6287, 0.9872], ["O", 0.6409, 0.0026, 0.8032], ["O", 0.5727, 0.4147, 0.5934], ["O", 0.1002, 0.6184, 0.8732], ["O", 0.5063, 0.4605, 0.8322], ["O", 0.8768, 0.6047, 0.8084], ["Al", 0.4738, 0.331, 0.9306], ["O", 0.2452, 0.0763, 0.9545], ["O", 0.7786, 0.7634, 0.5231]]}, "definitions": "The barrier for holes is the channel's valence edge less the insulator's, and that for electrons is the insulator's conduction edge less the channel's. By our own rule, the glass's valence edge passes over one filled level for every 20 anions, which in oxides usually puts it 0.2 to 0.7 eV under the highest, and with nitrogen can put it further. Its conduction edge passes over up to as many empty levels that are spread over fewer than ten atoms.", "run_times": ["r²SCAN and HSE06 on the channel's crystal in our DFT code (8 atoms): 64 s on 16 vCPUs (AMD EPYC).", "melt, quench and vibrations of the glass with PET-MAD, 6 runs (115 atoms): 1,601 to 2,385 s each on 4 vCPUs (AMD EPYC, Intel Xeon).", "r²SCAN relaxation of the glass in our DFT code, 6 runs (115 atoms): 140 to 464 s each on 16 vCPUs (AMD EPYC, Intel Xeon).", "levels of the glass in our DFT code, once with HSE06 and twice with dielectric-dependent PBE0, 6 runs (115 atoms): 364 to 655 s each on 16 vCPUs (AMD EPYC, Intel Xeon).", "melt and quench of the insulator on the channel with PET-MAD, 10 runs (270 atoms): 720 to 1,387 s each on 16 vCPUs (AMD EPYC, Intel Xeon).", "r²SCAN relaxation of the stack in our DFT code, 10 runs (270 atoms): 341 to 865 s each on 16 vCPUs (AMD EPYC, Intel Xeon)."]}